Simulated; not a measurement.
{"formula": "Ti2FePtSb2", "space_group": "I-42d", "property": "band gap under pressure", "method": {"name": "r²SCAN, from cells of slightly less and more volume with the shape and atoms relaxed, at 0 K", "program": "dft", "known_error": "In our tests of r²SCAN on nine mostly stiff crystals without moments, the gap's dE/d ln V was on average 1.0 eV from the measured one and its dE/dP 7 meV per GPa, though a soft crystal's error per GPa can be many times that."}, "notes": ["The slopes leave out spin–orbit coupling, which can change them."], "caution": "Some of these results are doubtful; see the notes after them.", "structure": {"cell": {"a": 6.056, "c": 11.966}, "sites": [["Ti", "8d", 0.2374, 0.25, 0.125], ["Fe", "4a", 0, 0, 0], ["Pt", "4b", 0, 0, 0.5], ["Sb", "8d", 0.769, 0.25, 0.125]], "relaxed_in": "r²SCAN", "starting_structure": "a calculated one from the Open Quantum Materials Database"}, "values": {"gap_slope_with_pressure_meV_per_GPa": 5.8, "gap_slope_with_log_volume_eV": -0.9, "least_direct_gap_slope_with_log_volume_eV": -0.9, "hydrostatic_bulk_modulus_GPa": 154}, "ground_state": {"method": "r²SCAN", "program": "dft", "energy_above_hull_meV_per_atom": 0, "band_gap_eV": 1.05, "band_gap_with_spin_orbit_eV": 1.0, "magnetic_order": "none"}, "notes_on_the_results": {"notes": ["With 2% less and more volume (steps of 0.02 in ln V), and the shape and atoms relaxed, the pressure changes by +3.23 and −2.95 GPa, which is a bulk modulus of 154 GPa. Each 1% of volume changes a by 0.33% and c by 0.34%.", "The r²SCAN gap changes by +18 meV when squeezed and by −18 meV when stretched, so dE/d ln V is −0.90 eV and dE/dP is 5.8 meV per GPa.", "The gap stays direct, so the least direct gap has nearly the same slope.", "A slope of under 1 eV in the volume is within the method's error, so even its sign is unsure.", "The remaining notes are on the crystal's structure and ground state.", "Without spin–orbit coupling, a narrow gap in r²SCAN of a compound of Sb, Te, Hg or Tl can be too wide as well as too narrow."]}, "run_times": {"this_property": ["r²SCAN relaxation in a fixed cell, 5 runs (12 atoms, 200 k-points): from 11 s (1 step) to 19 s (4 steps) on 16 vCPUs (AMD EPYC), summing to 80 s.", "r²SCAN single point with band energies, 3 runs (12 atoms, 75 k-points): from 18 s (bands at 31 k-points) to 29 s (bands at 37 k-points) on 4 vCPUs (AMD EPYC), summing to 70 s.", "Together these used 26 vCPU-minutes."]}}